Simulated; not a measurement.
{"formula": "LiPrGe", "space_group": "P-62m", "property": "band gap", "method": {"name": "HSE06, without phonons or spin–orbit coupling", "program": "our DFT code", "known_error": "In our tests HSE06 closed several narrow gaps, of up to 0.3 eV, and an optical one of 0.75 eV. A zero can also be false where the real crystal has a lower symmetry."}, "notes": ["The remaining notes are on the crystal's structure and ground state.", "Pr is calculated as trivalent, with its 4f electrons held in the core, so their moment and levels are left out. Its PAW file is pslibrary's, regenerated with an added f projector that was set by agreement with VASP."], "caution": "The crystal's structure or ground state is in some doubt; see the notes after the results.", "structure": {"cell": {"a": 7.377, "c": 4.382}, "sites": [["Li", "3f", 0.2325, 0, 0], ["Pr", "3g", 0.5831, 0, 0.5], ["Ge", "1b", 0, 0, 0.5], ["Ge", "2c", "1/3", "2/3", 0]], "relaxed_in": "r²SCAN", "starting_structure": "a calculated one from the Materials Project"}, "values": {"band_gap_eV": 0.0}, "ground_state": {"method": "r²SCAN", "program": "our DFT code", "energy_above_hull_meV_per_atom": 0, "band_gap_eV": 0.0, "magnetic_order_without_4f_moments": "none"}, "notes_on_the_results": {"notes": ["The bands touch, cross or nearly do, so any gap is under 0.05 eV.", "The band edges aren't followed once the gap has closed, so how far the bands overlap or have crossed is unknown.", "The remaining notes are on the crystal's structure and ground state.", "The ground state's bands, in r²SCAN, touch or overlap only slightly, and that functional can close a real gap."]}, "run_times": {"this_property": ["Our DFT code, HSE06 single point with band energies (9 atoms, 96 k-points, bands at 5 k-points): 78 s on 16 vCPUs (AMD EPYC)."]}}